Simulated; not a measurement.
{"formula": "Rb3SiTe3", "space_group": "C2/m", "property": "electric field gradients and quadrupole couplings", "method": {"name": "r²SCAN+rVV10", "program": "dft", "known_error": "In our tests on 74 crystals, 83 quadrupole couplings of various elements lay typically 10% from the measured ones, and within 25% four times in five, though small ones can be far off."}, "notes": ["The gradients are for atoms at rest. Vzz is the tensor's principal value of largest size. A coupling is the size of eQVzz/h, for the isotope's tabulated quadrupole moment Q (Stone, IAEA, INDC(NDS)-0833, 2021). A site's number counts its element's sites in the structure's order.", "Spin–orbit coupling is left out, which can move the gradients at and beside Te. In our tests it moved some heavy elements' by next to nothing, and Bi's in Bi₂Se₃ by over half.", "The remaining notes are on the crystal's structure and ground state.", "The gap in r²SCAN+rVV10 is typically 20 to 30% too narrow, by our tests."], "caution": "Some of these results are doubtful; see the notes after them.", "structure": {"cell": {"a": 9.866, "b": 14.046, "c": 9.05, "beta": 116.32}, "sites": [["Rb", "4e", 0.25, 0.25, 0], ["Rb", "4h", 0, 0.1618, 0.5], ["Rb", "4i", 0.2868, 0, 0.3244], ["Si", "4i", 0.3949, 0, 0.8638], ["Te", "4i", 0.1436, 0, 0.8776], ["Te", "8j", 0.0941, 0.3535, 0.2921]], "relaxed_in": "r²SCAN+rVV10", "starting_structure": "a calculated one from the Open Quantum Materials Database"}, "values": {"sites": {"Rb1": {"Vzz_1e21_V_per_m2": 4.12, "asymmetry": 0.93, "Vzz_axis": "at 80° to its shortest bond (to Te)", "isotope": "87Rb", "quadrupole_coupling_size_MHz": 13.3, "highest_NQR_line_MHz": 7.55}, "Rb2": {"Vzz_1e21_V_per_m2": -4.17, "asymmetry": 0.03, "Vzz_axis": "towards a neighbouring Te", "isotope": "87Rb", "quadrupole_coupling_size_MHz": 13.5, "highest_NQR_line_MHz": 6.73}, "Rb3": {"Vzz_1e21_V_per_m2": -3.48, "asymmetry": 0.1, "Vzz_axis": "towards a neighbouring Te", "isotope": "87Rb", "quadrupole_coupling_size_MHz": 11.2, "highest_NQR_line_MHz": 5.63}, "Si": {"Vzz_1e21_V_per_m2": -2.17, "asymmetry": 0.0}, "Te1": {"Vzz_1e21_V_per_m2": 49.9, "asymmetry": 0.12}, "Te2": {"Vzz_1e21_V_per_m2": 48.1, "asymmetry": 0.04}}}, "ground_state": {"method": "r²SCAN+rVV10", "program": "dft", "energy_above_hull_meV_per_atom": 0, "magnetic_order": "none"}, "notes_on_the_results": {"notes": ["Where the asymmetry is near 1, Vzz's sign and axis say little.", "The remaining notes are on the crystal's structure and ground state.", "Learned potentials relaxed some other structures of this formula and put them higher, and DFT didn't calculate them, so one may still be lower."]}, "run_times": {"this_property": ["r²SCAN+rVV10 single point with electric field gradients (14 atoms, 84 k-points): 24 s on 16 vCPUs (Intel Xeon)."]}}